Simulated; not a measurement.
{"formula": "Nb3VMn2", "space_group": "P4/mmm", "property": "relaxed structure and formation energy", "method": {"name": "r²SCAN", "program": "dft", "known_error": "On alloys and other crystals with few anions or none in our tests, it missed measured formation enthalpies by 0.05 eV per atom and volumes by 1.5% on average. Its competing phases and elements may have used any of our builds. Put on one zero, their energies agreed within 0.13 meV per atom in nine of ten, but about one magnetic run in fifty ended in another state."}, "notes": ["A learned potential took the relaxation's first steps, and DFT finished it. No distortion of lower symmetry was looked for, except any that an order of spins or orbitals brings, so the crystal may be unstable against one.", "The hull is built from a list of measured and predicted phases of these elements, in the same method. Most of those were relaxed by a learned potential and then loosely by DFT, which in a few left the potential's cell as it was.", "In our tests the cohesive energies of 22 transition metals missed by 0.4 eV per atom on average, and a compound carries its elements' errors in proportion.", "The states at the Fermi level are averaged over about 0.1 eV.", "A label such as Nb1 counts that element's sites, in the structure's order.", "The formation energy is relative to bcc Nb, bcc V and antiferromagnetic δ-Mn (lower in r²SCAN than its usual form).", "Our list of phases has no other structure of this formula, so none was compared."], "structure": {"cell": {"a": 3.072, "c": 9.34}, "sites": [["Nb", "1a", 0, 0, 0], ["Nb", "2g", 0, 0, 0.326], ["V", "1d", 0.5, 0.5, 0.5], ["Mn", "2h", 0.5, 0.5, 0.1619]], "relaxed_in": "r²SCAN", "before_relaxation": {"source": "a calculated one from the Alexandria database", "space_group": "P4/mmm", "cell": {"a": 3.093, "c": 9.382}, "sites": [["Nb", "1a", 0, 0, 0], ["Nb", "2g", 0, 0, 0.3264], ["V", "1d", 0.5, 0.5, 0.5], ["Mn", "2h", 0.5, 0.5, 0.1623]]}}, "values": {"formation_energy_eV_per_atom": 0.028, "energy_above_hull_meV_per_atom": 111, "cohesive_energy_eV_per_atom": 5.04, "band_gap_eV": 0.0, "states_at_fermi_level_per_eV_per_atom": 0.56, "unenhanced_sommerfeld_coefficient_mJ_per_K2_per_mol_of_atoms": 1.31, "density_g_per_cm3": 8.28, "volume_Å3_per_atom": 14.69, "magnetic_order": "none", "list_of_orders": [{"order": "spins opposed in all of the V–V pairs at 3.07 Å and all at 9.34 Å (0.6 μB on V)", "energy_meV_per_magnetic_atom": -3.7}, {"order": "spins opposed in all of the V–V pairs at 3.07 Å and none at 9.34 Å (0.5 μB on V)", "energy_meV_per_magnetic_atom": -3.3}, {"order": "no moments", "energy_meV_per_magnetic_atom": 0}], "dimensions_of_bonding": 3, "is_polar": false, "nearest_neighbours_Å": {"Nb–Mn": 2.65, "Nb–V": 2.71}, "neighbours": {"Nb1": "8 Mn at 2.65 Å and 6 Nb (2 at 3.04 and 4 at 3.07 Å)", "Nb2": "4 Mn at 2.66 Å, 4 V at 2.71 Å and 6 Nb (1 at 3.04, 4 at 3.07 and 1 at 3.25 Å)", "V": "8 Nb at 2.71 Å, 4 V at 3.07 Å and 2 Mn at 3.16 Å", "Mn": "8 Nb (4 at 2.65 and 4 at 2.66 Å), 5 Mn (1 at 3.02 and 4 at 3.07 Å) and 1 V at 3.16 Å"}, "lowest_mixture_of_other_formulas": [{"formula": "Nb", "share_of_atoms": 0.417}, {"formula": "VMn", "space_group": "Pm-3m", "share_of_atoms": 0.333, "formation_energy_eV_per_atom": -0.224, "structure_is_from": "the Materials Project"}, {"formula": "NbMn2", "space_group": "Ama2", "share_of_atoms": 0.25, "formation_energy_eV_per_atom": -0.037}], "energy_above_that_mixture_meV_per_atom": 111}, "notes_on_the_results": {"notes": ["This is the lowest state found from 15 collinear starts. The list's distances and energies, per V, are from rougher runs with fewer k-points, on the structure relaxed from parallel spins. With the two compared states relaxed and with the full k-points, the best magnetic state is antiferromagnetic, with moments of up to 0.7 μB, and lies 1.1 meV per V higher."]}, "run_times": {"relaxation_and_ground_state": ["The learned potential PET-OMat, first guess at the structure, which DFT may not use (6 atoms): 9 s on 4 vCPUs (AMD EPYC).", "r²SCAN single point, 27 runs: from 7 s (6 atoms, 486 k-points, light settings) to 61 s (12 atoms, 324 k-points, spin-polarised, light settings) on 4 vCPUs, summing to 10 min.", "r²SCAN single point, 6 runs (spin-polarised): from 16 s (12 atoms, 400 k-points, light settings) to 27 s (12 atoms, 300 k-points, light settings) on 16 vCPUs (AMD EPYC), summing to 2.1 min.", "r²SCAN relaxation (6 atoms, 432 k-points, 5 steps): 14 s on 4 vCPUs (AMD EPYC).", "r²SCAN relaxation, 6 runs (spin-polarised): from 12 s (6 atoms, 384 k-points, 8 steps) to 26 s (12 atoms, 512 k-points, 4 steps) on 16 vCPUs (AMD EPYC), summing to 2.0 min.", "r²SCAN single point, 4 runs (spin-polarised, light settings): from 26 s (6 atoms, 432 k-points) to 3.1 min (12 atoms, 216 k-points) on 4 vCPUs, summing to 5.0 min.", "r²SCAN single point with band energies (6 atoms, 486 k-points, bands at 234 k-points): 12 s on 4 vCPUs (AMD EPYC).", "Together these used 2.2 vCPU-hours."]}}